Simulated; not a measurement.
{"material": "A stack of WS₂, MoS₂ and WS₂, from the bottom, stacked as AbA CaC AbA", "series": ["A stack of WS₂, MoS₂ and WS₂, from the bottom: the stacking changes"], "method": "Plane-wave PAW DFT in VASP, with static nuclei and a dipole correction, for a free-standing stack. It's relaxed in r²SCAN+rVV10 at 380 eV and 12×12 k-points, and again in each of rev-vdW-DF2, optB86b-vdW and LDA, on that method's own lattice. The layers are strained to one lattice, at which their tensions cancel, so there is no moiré. HSE06-D3(BJ) gives single points on the r²SCAN+rVV10 structures, at 350 eV and 9×9 k-points. Levels are generalised Kohn–Sham ones, on the mesh and the lines of symmetry, or for HSE06 on its mesh and at the main method's edges and valleys. Spin–orbit coupling is left out unless it's named, and starts with spin were tried in r²SCAN+rVV10. Each layer's type of structure is assumed, and it may never have been made in that form. The stacking is chosen, and keeps its threefold symmetry. It needn't be the lowest. The FFT grids are set by hand, so that compared runs share them, and VASP warns wherever one is under its accurate size.", "definitions": "A stacking's letters are its planes' sites from the bottom, with capitals for the anions and a space between layers. Two layers are parallel if the sites run the same way from the first plane of each to its second. The binding energy is against the layers alone on the same lattice, per area of one interface, and a spacing is between the facing planes of atoms. The potential's step is the electrostatic potential in the vacuum above less that below, and so is positive where the dipole points up. An electron's vacuum level is that much higher below than above. The polarisation is the dipole per area, which is ε₀ times the step. The moved electrons are those that cross the middle of a gap as the layers are put together.", "known_errors": ["Against measurements, r²SCAN+rVV10's mean absolute error, as a share of their mean, is 16% for the steps of BN's and four dichalcogenides' parallel stacks of 2 to 6 layers (chiefly Wang et al., arXiv:2108.07659, and Cao et al., arXiv:2407.20303; 14 values, mostly too low; 18% in changes between like cases, with 13 of 16 the right way; mark met); 0.3% for hexagonal layers' lattice constants, against their bulk crystals' (11 values, mostly too high; 2.2% in changes between like cases, with 53 of 53 the right way; mark met); 1.6% for the distances between layers' middles, against their bulk crystals' (13 values, mostly too high; 3.4% in changes between like cases, with 67 of 67 the right way; mark met). The marks are our own, and were set beforehand.", "r²SCAN+rVV10's steps are 10% off measured ones in bilayers and 20% in thicker stacks, for BN and dichalcogenides. It puts MoS₂'s above those of WS₂, MoSe₂ and WSe₂, where the one study of all four puts it lowest.", "The LDA has no long-range dispersion. Its binding energies in an early sample of bilayers differ from r²SCAN+rVV10's by 34% (144 cases, mostly below, and 50% at worst).", "Band edges and gaps weren't checked against measurements. These methods' gaps, HSE06's included, are usually under a free layer's quasiparticle gap."], "layers": [{"layer": "WS₂", "structure": "trigonal prismatic (H)", "r²SCAN+rVV10": {"own_lattice_constant_A": 3.173, "strain_percent": -0.02, "size_of_its_own_step_V": 0.0}}, {"layer": "MoS₂", "structure": "trigonal prismatic (H)", "r²SCAN+rVV10": {"own_lattice_constant_A": 3.171, "strain_percent": 0.05, "size_of_its_own_step_V": 0.0}}], "each_layer_against_the_one_below": ["parallel", "parallel"], "lattice_constant_A": {"r²SCAN+rVV10": 3.173, "rev-vdW-DF2": 3.168, "optB86b-vdW": 3.166, "LDA": 3.127}, "binding_energy_meV_per_A2": {"r²SCAN+rVV10": 21.96, "LDA": 12.36}, "spacings_from_the_bottom_A": {"r²SCAN+rVV10": [3.121, 3.121], "rev-vdW-DF2": [3.036, 3.036], "optB86b-vdW": [3.055, 3.055], "LDA": [2.923, 2.923]}, "potential's_step_mV": {"r²SCAN+rVV10": 0.0, "rev-vdW-DF2": 0.0, "optB86b-vdW": 0.0, "LDA": 0.0, "HSE06-D3(BJ)": 0.0}, "methods_agree_on_its_sign": "too small to tell", "polarisation_pC_per_m": {"r²SCAN+rVV10": 0.0, "rev-vdW-DF2": 0.0, "optB86b-vdW": 0.0, "LDA": 0.0, "HSE06-D3(BJ)": 0.0}, "electrons_moved_up_across_each_gap_1e12_per_cm2": {"r²SCAN+rVV10": [-0.8, 0.8]}, "gap_eV": {"r²SCAN+rVV10": 1.099, "rev-vdW-DF2": 1.074, "rev-vdW-DF2 with spin–orbit coupling": 1.056, "optB86b-vdW": 1.1, "LDA": 1.017, "HSE06": 1.487}, "valence_and_conduction_edges_against_the_vacuum_above_eV": {"r²SCAN+rVV10": [-5.516, -4.417], "rev-vdW-DF2": [-5.534, -4.461], "rev-vdW-DF2 with spin–orbit coupling": [-5.529, -4.473], "optB86b-vdW": [-5.504, -4.404], "LDA": [-5.457, -4.44], "HSE06": [-5.746, -4.258]}, "their_places": {"r²SCAN+rVV10": ["Γ, with 26%, 47% and 26% on the layers from the bottom", "K, with 0%, 100% and 0% on the layers from the bottom"], "rev-vdW-DF2 with spin–orbit coupling": ["Γ, with 25%, 49% and 25% on the layers from the bottom", "0.53 of the way from Γ to K, with 15%, 70% and 15% on the layers from the bottom"], "HSE06": ["Γ, with 27%, 46% and 27% on the layers from the bottom", "K, with 0%, 100% and 0% on the layers from the bottom"]}, "r²SCAN+rVV10_structure": {"cell_A": [[2.7476, -1.5863, 0.0], [2.7476, 1.5863, 0.0], [0.0, 0.0, 30.0]], "fractional_positions": {"S": "0.0000 0.0000 0.2397; 0.0000 0.0000 0.3440; 0.6667 0.6667 0.4481; 0.6667 0.6667 0.5519; 0.0000 0.0000 0.6560; 0.0000 0.0000 0.7603", "W": "0.3333 0.3333 0.2919; 0.3333 0.3333 0.7081", "Mo": "0.0000 0.0000 0.5000"}}, "run_times": ["r²SCAN+rVV10 relaxation in VASP, 8 runs (3 atoms): 62 to 117 s each on 8 vCPUs (AMD EPYC, Intel Xeon).", "r²SCAN+rVV10 relaxation in VASP, 5 runs (3 to 9 atoms): 91 to 446 s each on 16 vCPUs (AMD EPYC).", "r²SCAN+rVV10 single point and bands in VASP (9 atoms): 327 s on 16 vCPUs (AMD EPYC).", "rev-vdW-DF2 relaxation in VASP, 11 runs (3 to 9 atoms): 29 to 220 s each on 8 vCPUs (AMD EPYC, Intel Xeon).", "rev-vdW-DF2 single point and bands in VASP (9 atoms): 113 s on 16 vCPUs (AMD EPYC).", "rev-vdW-DF2 single point and bands with spin–orbit coupling in VASP (9 atoms): 436 s on 32 vCPUs (AMD EPYC).", "optB86b-vdW relaxation in VASP, 11 runs (3 to 9 atoms): 37 to 99 s each on 8 vCPUs (AMD EPYC, Intel Xeon).", "optB86b-vdW single point and bands in VASP (9 atoms): 136 s on 16 vCPUs (AMD EPYC).", "LDA relaxation in VASP, 11 runs (3 to 9 atoms): 23 to 106 s each on 8 vCPUs (AMD EPYC, Intel Xeon).", "LDA single point and bands in VASP (9 atoms): 95 s on 16 vCPUs (AMD EPYC).", "r²SCAN+rVV10 single points with spin in VASP (9 atoms): 652 s on 16 vCPUs (AMD EPYC).", "r²SCAN+rVV10 single points of the layers, together and alone, in VASP (9 atoms): 346 s on 16 vCPUs (AMD EPYC).", "HSE06-D3(BJ) single point in VASP (9 atoms): 1,673 s on 32 vCPUs (Intel Xeon)."]}